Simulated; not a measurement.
{"formula": "HgCl2", "space_group": "Pnma", "property": "relaxed structure and ground state", "method": {"name": "PBE0", "program": "dft", "in_general": "The crystal is relaxed with density functional theory in a plane-wave PAW code, using PBE0, a hybrid functional with a quarter of exact exchange, with spin. DFT starts from a learned potential's guess (PET-MAD or PET-OMat) where that lies near the starting structure, and from the starting structure too where the guess goes far. A few collinear magnetic orders are tried wherever a moment survives, and the relaxation keeps the starting symmetry unless such an order lowers it. All this is at 0 K, for perfectly ordered crystals, without zero-point energy, spin–orbit coupling, a Hubbard U or long-range dispersion forces. Here r²SCAN relaxes each crystal first and searches its magnetic orders. PBE0 then relaxes it again on a coarser k-mesh, and its energy is corrected to the usual mesh by the change that r²SCAN shows between the two. In HSE06, where we tested it, that leaves an error of about 2 meV per atom in an insulator, and up to 20 in a metal. Where both functionals give a crystal no moments and a gap of over 0.15 eV, and r²SCAN shows that the coarser mesh displaces its structure, that is corrected in the same way."}, "values": {"volume_Å3_per_atom": 32.51, "density_g_per_cm3": 4.62, "formation_energy_eV_per_atom": -0.746, "band_gap_eV": 5.19, "least_direct_gap_eV": 5.19, "magnetic_order": "none"}, "structure": {"cell": {"a": 14.111, "b": 6.582, "c": 4.201}, "sites": [["Hg", "4c", 0.1532, 0.25, 0.0736], ["Cl", "4c", 0.2829, 0.25, 0.4065], ["Cl", "4c", 0.5302, 0.25, 0.7798]], "relaxed_in": "PBE0", "starting_structure": "a measured one from the Crystallography Open Database", "before_relaxation": {"space_group": "Pnma", "cell": {"a": 12.735, "b": 5.963, "c": 4.325}, "sites": [["Hg", "4c", 0.126, 0.25, 0.05], ["Cl", "4c", 0.255, 0.25, 0.406], ["Cl", "4c", 0.496, 0.25, 0.806]]}}, "measured": ["Measured at an unlisted temperature: a = 12.735 Å, b = 5.963 Å and c = 4.325 Å (Wyckoff, Crystal Structures, volume 1, 1963; COD 9009212). The relaxed volume is 18.8% larger. In the measured cell, the relaxed fractional coordinates put the farthest atom 0.45 Å from its measured place."], "notes_on_the_results": {"notes": ["Relaxed HgCl₂: space group Pnma, 12 atoms in the primitive cell, 32.51 Å³ per atom, 4.62 g/cm³", "Neighbours: Hg has 3 Cl (1 at 2.28, 1 at 2.30 and 1 at 3.22 Å, the nearest two 177° apart) [HgCl₃, flat, with angles of 85, 98 and 177°; 1 more Cl at 3.35 Å]. Cl1 has 1 Hg at 2.30 Å. Cl2 has 2 Hg at 2.28 and 3.22 Å (98° apart).", "The strongest bonds, judged by their lengths, form separate HgCl₂ groups, and the shortest contact between those is Hg–Cl at 3.22 Å.", "DFT ends in this structure both from the starting structure and from a learned potential's guess. Those two relaxations were in r²SCAN, from whose result PBE0 went on.", "Formation energy: −0.746 eV per atom, from bcc Hg (space group Im-3m; PBE0 puts this form 18 meV per atom lower than α-Hg) and Cl₂ molecules.", "Magnetism: no moments.", "r²SCAN had relaxed the crystal to 28.16 Å³ per atom.", "Band gap (PBE0): 5.19 eV, direct, at Γ. On this structure r²SCAN's gap is 3.48 eV, and direct."]}, "run_times": {"this_calculation": ["r²SCAN single point, 4 runs (12 atoms): from 6 s (8 k-points) to 34 s (24 k-points, spin-polarised) on 4 vCPUs, summing to 81 s.", "r²SCAN relaxation, 3 runs (12 atoms, 24 k-points): from 22 s (6 steps) to 2.0 min (13 steps) on 4 vCPUs, summing to 3.0 min.", "r²SCAN relaxation (12 atoms, 120 k-points, 2 steps): 7 s on 16 vCPUs (AMD EPYC).", "PBE0 relaxation, 2 runs (12 atoms): 83 s (8 k-points, 2 steps) and 11 min (12 k-points, 21 steps) on 16 vCPUs.", "r²SCAN single point with band energies (12 atoms, 24 k-points, bands at 57 k-points): 6 s on 16 vCPUs (AMD EPYC).", "r²SCAN single point with band energies (12 atoms, 24 k-points, bands at 4 k-points): 13 s on 4 vCPUs (Intel Xeon).", "PBE0 single point with band energies (12 atoms, 18 k-points, bands at 1 k-point): 30 s on 16 vCPUs (AMD EPYC).", "Together these used 3.7 vCPU-hours."]}}